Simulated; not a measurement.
{"formula": "SbBO3", "space_group": "Cc", "property": "band gap", "method": {"name": "HSE06, without phonons or spin–orbit coupling, but for the values that name the coupling", "program": "dft"}, "notes": ["HSE06's band edges were sought on its k-mesh, at points where the ground state's bands lie at or near their edges, and where its own levels pointed to a narrower gap. So a place that symmetry doesn't fix is usually taken from those bands, and is only rough.", "The change that spin–orbit coupling makes to the gap is from HSE06 made self-consistent with it.", "Coordinates of k are in the reciprocal axes of the conventional cell."], "values": {"band_gap_eV": 4.76, "gap_type": "indirect", "valence_top_at": "near k = (0.3, 0, 0.25)", "conduction_bottom_at": "near k = (0.53, 0, 0)", "least_direct_gap_eV": 4.96, "least_direct_gap_at": "near k = (0.46, 0, 0.07)", "band_gap_with_spin_orbit_eV": 4.66, "least_direct_gap_with_spin_orbit_eV": 4.85}, "structure": {"cell": {"a": 4.904, "b": 8.783, "c": 6.389, "beta": 96.12}, "sites": [["Sb", "4a", 0, 0.1587, 0], ["B", "4a", 0.0065, 0.473, 0.8324], ["O", "4a", 0.0665, 0.3219, 0.7949], ["O", "4a", 0.1972, 0.4188, 0.2935], ["O", "4a", 0.2555, 0.0073, 0.894]], "relaxed_in": "r²SCAN+rVV10", "starting_structure": "a calculated one from the Alexandria database"}, "ground_state": {"method": "r²SCAN+rVV10", "program": "dft", "energy_above_hull_meV_per_atom": 93, "band_gap_eV": 3.93, "band_gap_with_spin_orbit_eV": 3.83, "magnetic_order": "none"}, "notes_on_the_results": {"notes": ["The remaining notes are on the crystal's structure and ground state.", "Another structure of this formula, one built by analogy with a form of BiBO₃, in space group P2_1/c, lies 59 meV per atom below the crystal."], "on_the_method": {"known_error": "In our tests on crystals other than halides to which it gave 4 to 6 eV, HSE06 missed 14 measured band gaps by 0.4 eV on average, nearly always too narrow, and 28 edges of absorption by as much, either way."}}, "run_times": {"this_property": ["HSE06 single point with band energies, 2 runs (10 atoms): 19 s (45 k-points, bands at 9 k-points) and 19 s (30 k-points, bands at 3 k-points) on 16 vCPUs (AMD EPYC).", "HSE06+SOC single point with band energies (10 atoms, 30 k-points, bands at 3 k-points): 79 s on 16 vCPUs (AMD EPYC).", "Together these used 31 vCPU-minutes."]}}